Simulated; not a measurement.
{"formula": "Pd2HfF8", "space_group": "C2/m", "property": "band gap", "method": {"name": "HSE06, without phonons or spin–orbit coupling", "program": "dft", "known_error": "In our one test on a magnet of a 4d or 5d metal HSE06's gap was about 2 eV wider than the measured one, and in 44 magnetic insulators of 3d metals it missed by 0.7 eV on average."}, "notes": ["Whether the gap is direct is judged in the zone of the magnetic cell, which is twice as large as the crystal's primitive cell and folds its bands.", "Excitations within a partly filled d shell can absorb light far below this gap.", "The remaining notes are on the crystal's structure and ground state.", "r²SCAN can choose the wrong magnetic order, or give one to a crystal that really has none."], "structure": {"cell": {"a": 9.631, "b": 7.233, "c": 4.443, "beta": 96.59}, "sites": [["Pd", "4i", 0.377, 0, 0.7351], ["Hf", "2a", 0, 0, 0], ["F", "4i", 0.1534, 0, 0.7352], ["F", "4i", 0.3969, 0, 0.2407], ["F", "8j", 0.1057, 0.2013, 0.2388]], "relaxed_in": "r²SCAN", "starting_structure": "a calculated one from the Alexandria database"}, "values": {"band_gap_eV": 3.97, "gap_type": "indirect", "least_direct_gap_eV": 4.0, "band_gap_with_spin_orbit_eV": null}, "ground_state": {"method": "r²SCAN", "program": "dft", "energy_above_hull_meV_per_atom": 69, "band_gap_eV": 2.15, "band_gap_with_spin_orbit_eV": 2.08, "magnetic_order": "antiferromagnetic"}, "notes_on_the_results": {"notes": ["HSE06 with spin–orbit coupling isn't set up here for magnets. The change that the coupling makes in r²SCAN would leave a gap of 3.90 eV, but what it does to this partly filled shell there needn't hold in HSE06."]}, "run_times": {"this_property": ["HSE06 single point with band energies (22 atoms, 24 k-points, bands at 8 k-points, spin-polarised): 93 s on 16 vCPUs (AMD EPYC)."]}}